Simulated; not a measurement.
{"formula": "PbO", "space_group": "P4/nmm", "property": "point defect", "of": {"defect": "Cl on O's site"}, "method": {"name": "HSE06 supercell at one k-point, with the atoms relaxed from where r²SCAN+rVV10 left them after a search in PBEsol, and corrected for its size, with r²SCAN+rVV10's changes of energy in a larger supercell of 100 atoms", "program": "VASP 6.6.1, with our DFT code for the band gap and the permittivities, and pydefect 0.10.1 for the correction", "known_error": "Twenty donors' levels were 0.13 eV from measured ones on average, but the eight deeper than 0.1 eV were 0.3 off and the worst 1.2; those tests had no larger supercell and no relaxation in the hybrid."}, "notes": ["Charges from +1 to −1 were calculated, in a supercell of 48 atoms whose images lie 10.2 Å apart. There, at one mean-value k-point, away from Γ, VASP relaxed 14 defect structures with PBEsol, and then, with r²SCAN+rVV10, the best at each charge that the defect held. A relaxation stops, often at its first step in the second functional, once it is predicted to gain under 4 meV more in the first or 8 meV in the second, and that gain is counted. One that runs out of steps may have up to 50 meV left. The size correction (after Kumagai and Oba) uses a static permittivity of 8.5 to 19.5 by axis.", "Only the nearest neighbours are listed, so longer bonds may be left out.", "A shallow level's depth isn't the hybrid's own, since the model takes its mass and permittivity from the study in r²SCAN.", "The remaining notes are on the crystal's structure and ground state.", "The gap in r²SCAN+rVV10 is typically 20 to 30% too narrow, by our tests."], "values": {"host_band_gap_eV": 1.96, "stable_charges": [1, 0], "further_charges_may_be_stable": true, "transition_levels": [{"charges": "+1/0", "above_valence_band_eV": 1.94, "below_conduction_band_eV": 0.02, "kind": "shallow donor"}]}, "structure": {"origin_choice": 2, "cell": {"a": 3.979, "c": 5.012}, "sites": [["Pb", "2c", 0.25, 0.25, 0.2363], ["O", "2a", 0.75, 0.25, 0]], "relaxed_in": "r²SCAN+rVV10", "starting_structure": "a measured one from the Crystallography Open Database"}, "ground_state": {"method": "r²SCAN+rVV10", "program": "our DFT code", "energy_above_hull_meV_per_atom": 0, "magnetic_order": "none"}, "notes_on_the_results": {"notes": ["VASP then relaxed the perfect cell and four of the defect's structures in HSE06, on the same lattice but without dispersion forces. The perfect cell's atoms moved by up to 0.02 Å, which gained 0.07 eV, and the defect's structures were given the same moves beforehand. The valence-band top is the perfect cell's highest level, moved by r²SCAN's step from its k-point to the true top. The gap of 1.96 eV is HSE06's by our DFT code on r²SCAN's structure, plus the 0.07 eV by which relaxing widened it at the cell's k-point. These values leave out spin–orbit coupling, which narrows the ground state's gap by 0.05 eV.", "With r²SCAN+rVV10, VASP also relaxed the states that are stable or nearly so in a larger supercell, of 100 atoms whose images lie 12.9 Å apart, and corrected them likewise. That changed their energies by −0.01 eV at +1 and +0.07 eV at 0. HSE06 wasn't run in that cell, and its energies at those charges are given the same changes.", "As the Fermi level rises through the gap, the defect's charge goes from +1 to 0. (+1/0) is shallow: no deeper state of its electron was found, and a hydrogen-like model with a calculated band mass of 0.34 free-electron masses binds it by roughly 0.021 eV. No negative state was found to be stable in the gap (but no starting structure put a second electron into the first one's distortion).", "Counting from the valence-band top, the study from r²SCAN+rVV10's energies, in HSE06's gap of 1.89 eV on r²SCAN's structure, has (+1/0) at 1.80 eV. That study's energy at a charge of 0 isn't plain r²SCAN's, whose self-interaction tends to spread a carrier. The trapped electron's energy is taken from its orbital, as calculated in the same structure without that carrier. Not all of that study's levels are settled.", "At a charge of +1, it has 4 Pb at 2.68 to 2.97 Å and 4 O at 2.99 to 3.07 Å, where O had 4 Pb at 2.31 Å and 4 O at 2.81 Å, and lies 1.1 Å off the site.", "At a charge of −1 it can rearrange, but the best such structure that was found misses being stable by 0.39 eV where it comes nearest: it has 4 Pb at 2.71 to 3.17 Å and 2 O at 3.20 Å, where O had 4 Pb at 2.31 Å and 3 O at 2.81 Å (of which 2 Pb are now 3.34 to 3.61 Å away and 1 O is now 3.50 Å away), and lies 1.7 Å off the site.", "The defect's own relaxation in HSE06 gained 0.01 eV at +1, 0.02 eV at 0 and 0.03 eV at −1."]}, "run_times": {"this_property": ["Our DFT code, r²SCAN single point, 2 runs (4 atoms): 4 s (108 k-points) and 4 s (490 k-points) on 4 vCPUs (Intel Xeon).", "Our DFT code, r²SCAN single point with band energies, 3 runs (4 atoms): from 3 s (108 k-points, bands at 89 k-points) to 5 s (216 k-points, bands at 4 k-points) on 4 vCPUs, summing to 12 s.", "Our DFT code, HSE06 single point with band energies (4 atoms, 108 k-points, bands at 1 k-point): 11 s on 16 vCPUs (AMD EPYC).", "Our DFT code, r²SCAN DFPT Γ-point phonons, permittivity and Born charges with their ground state (4 atoms, 192 k-points, further k-points of its own for the field's response): 22 s on 4 vCPUs (AMD EPYC).", "pydefect, finite-size charge corrections, 23 runs: 2 to 5 s each on 4 vCPUs (AMD EPYC), summing to 72 s.", "Its runs, timed or not, include those on the perfect crystal, and the semilocal search for the defect's structures."]}}